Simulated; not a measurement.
{"formula": "AcGaSe2", "space_group": "P2_1/m", "property": "orbital make-up of the electronic states", "method": {"name": "r²SCAN+rVV10, with Löwdin's projections of the states", "program": "our DFT code", "known_error": "In our tests on 61 crystals, our DFT code and VASP agreed within 0.05 eV on a centre and 1 point on a share nine times in ten, but another choice of orbitals often changes a share by 10 to 60% of itself, and typically moves a centre by 0.1 eV, or by 0.3 for an early metal's d and 0.7 for a metal's p."}, "notes": ["Our DFT code projects the states on free atoms' orbitals, made orthogonal by Löwdin's method, and our own script averages over energy, so counts and shares are approximate.", "A shell's centre is the mean energy of the middle 80% of its filled states, over all its element's atoms, and its marks are the means around their 10% and 90% points. Its count includes its share of the bonds, so a formally empty shell has one too.", "Energies are from the valence-band top, and states are counted down to −12 eV, or −17 for Ga 4s, Ga 4p, Ac 6d and Se 4p. A shell may have gaps between its marks, so its centre is a mean and needn't be a level. Weight in a distant band can pull a mark far out, and the centre too.", "The shares of the highest filled and the lowest empty state are means over any states that are degenerate with them. Those within 0.3 eV can differ, since a flatter band nearby can outweigh that state.", "The rest of the states lies in shells that aren't named, such as most elements' outer s, or in no orbital, as between the atoms. Most metals' empty p shells aren't projected on, so their neighbours' counts and shares take in part of that weight.", "The d shell of Ac is wide enough to take in part of the neighbours' states, so its weight in the filled states can be too high.", "The f shell of Ac is empty in the free atom, so its count is mixed in from other states, and its weight in the filled states depends much on the projection.", "r²SCAN puts the empty f levels of Ac too low, so their share of the lowest empty states can be too high.", "These states are calculated without spin–orbit coupling, which would split Se 4p.", "The remaining notes are on the crystal's structure and ground state.", "The gap in r²SCAN+rVV10 is typically 20 to 30% too narrow, by our tests."], "values": {"filled_shells": {"Ga 4s": {"electrons_per_atom": 1.5, "centre_eV": -4.22, "lower_mark_eV": -7.4, "upper_mark_eV": -0.4}, "Ga 4p": {"electrons_per_atom": 1.4, "centre_eV": null, "lower_mark_eV": null, "upper_mark_eV": -0.8}, "Ac 6d": {"electrons_per_atom": 1.9, "centre_eV": null, "lower_mark_eV": null, "upper_mark_eV": -0.7}, "Ac 5f": {"electrons_per_atom": 0.5, "centre_eV": -2.18, "lower_mark_eV": -7.0, "upper_mark_eV": -0.4}, "Se 4p": {"electrons_per_atom": 4.5, "centre_eV": -2.3, "lower_mark_eV": -4.7, "upper_mark_eV": -0.8}}, "shares_within_0.3_eV_of_the_valence_band_top_percent": {"Se 4p": 49, "Ga 4s": 20, "Ac 6d": 11, "Ga 4p": 11, "Ac 5f": 6, "the rest": 3}, "shares_within_0.3_eV_of_the_conduction_band_bottom_percent": {"Ac 6d": 53, "Ga 4p": 23, "Se 4p": 6, "Ac 5f": 4, "Ga 4s": 4, "the rest": 10}, "shares_of_the_highest_filled_state_percent": {"Se 4p": 53, "Ga 4s": 20, "Ga 4p": 11, "Ac 6d": 7, "Ac 5f": 6, "the rest": 3}, "shares_of_the_lowest_empty_state_percent": {"Ac 6d": 60, "Ga 4p": 9, "Se 4p": 7, "Ga 4s": 6, "Ac 5f": 5, "the rest": 13}}, "structure": {"cell": {"a": 6.065, "b": 4.473, "c": 8.381, "beta": 110.16}, "sites": [["Ga", "2e", 0.2091, 0.25, 0.1852], ["Ac", "2e", 0.3507, 0.25, 0.7053], ["Se", "2e", 0.7752, 0.25, 0.0696], ["Se", "2e", 0.7923, 0.25, 0.5797]], "relaxed_in": "r²SCAN+rVV10", "starting_structure": "a calculated one from the Alexandria database"}, "ground_state": {"method": "r²SCAN+rVV10", "program": "our DFT code", "energy_above_hull_meV_per_atom": 57, "magnetic_order": "none"}, "notes_on_the_results": {"notes": ["Part of Ga 4p lies far down, among the s bands, which pull its lower mark down to −13.4 eV, and can pull its centre too, which comes out at −4.22 eV, so neither is given as a value.", "Part of Ac 6d lies far down, among the s bands, which pull its lower mark down to −11.9 eV, and can pull its centre too, which comes out at −3.57 eV, so neither is given as a value."]}, "run_times": {"this_property": ["Our DFT code, r²SCAN+rVV10 single point with density of states (8 atoms, 120 k-points, 910-point k-mesh for the density of states): 48 s on 16 vCPUs (Intel Xeon)."]}}